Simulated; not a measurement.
{"formula": "Fe4O5", "space_group": "Cmcm", "property": "relaxed structure and ground state", "method": {"name": "LAK", "program": "VASP 6.6.1", "in_general": "The crystal is relaxed with density functional theory in VASP, a plane-wave PAW code, using LAK, a meta-GGA functional, with spin. DFT starts from a learned potential's guess (PET-MAD or PET-OMat) where that lies near the starting structure, and from the starting structure too where the guess goes far. A few collinear magnetic orders are tried wherever a moment survives, and the relaxation keeps the starting symmetry unless such an order lowers it. All this is at 0 K, for perfectly ordered crystals, without zero-point energy, spin–orbit coupling, a Hubbard U or long-range dispersion forces. VASP gives the energies, forces and stresses, and our own optimiser moves the atoms and the cell, with the stress corrected for the finite cutoff.", "caveats": ["The ground state's runs didn't search the filling of the open d or f shell, so a state of lower energy, perhaps with a gap, may have been missed."]}, "values": {"volume_Å3_per_atom": 10.09, "density_g_per_cm3": 5.55, "formation_energy_eV_per_atom": -1.628, "band_gap_eV": 0.0, "magnetic_order": "ferrimagnetic", "net_spin_moment_μB_per_formula_unit": 4.42, "largest_atomic_spin_moment_μB": 3.77}, "structure": {"cell": {"a": 2.873, "b": 9.938, "c": 12.722}, "sites": [["Fe", "4a", 0, 0, 0], ["Fe", "4c", 0, 0.5068, 0.25], ["Fe", "8f", 0, 0.2568, 0.6198], ["O", "4c", 0, 0.8493, 0.25], ["O", "8f", 0, 0.0925, 0.1435], ["O", "8f", 0, 0.3597, 0.0442]], "relaxed_in": "LAK", "starting_structure": "a measured one from the Crystallography Open Database", "before_relaxation": {"space_group": "Cmcm", "cell": {"a": 2.896, "b": 9.822, "c": 12.581}, "sites": [["Fe", "4a", 0, 0, 0], ["Fe", "4c", 0, 0.4925, 0.25], ["Fe", "8f", 0, 0.2657, 0.616], ["O", "4c", 0, 0.8236, 0.25], ["O", "8f", 0, 0.0894, 0.1423], ["O", "8f", 0, 0.354, 0.0374]]}}, "measured": ["Measured at an unlisted temperature: a = 2.896 Å, b = 9.822 Å and c = 12.581 Å (Guignard and Crichton, Mineralogical Magazine 78, 361, 2014; COD 9017651). The relaxed volume is 1.5% larger. In the measured cell, the relaxed fractional coordinates put every atom within 0.26 Å of its measured place. One Fe atom's 6 nearest O in the measured crystal lie at a mean of 2.20 Å, and in the relaxed one the same atoms lie at a mean of 2.14 Å. Either the calculation or the measurement may be at fault, since published coordinates are often much less sure than the cell."], "notes_on_the_results": {"notes": ["Relaxed Fe₄O₅: space group Cmcm, 18 atoms in the primitive cell, 10.09 Å³ per atom, 5.55 g/cm³", "Neighbours: Fe1 has 6 O (2 at 2.04 and 4 at 2.08 Å) [FeO₆ octahedron, angles 87 to 93°]. Fe2 has 6 O (2 at 2.12 and 4 at 2.15 Å) and 4 Fe at 2.87 Å [FeO₆ trigonal prism]. Fe3 has 6 O at 1.96 to 2.32 Å and 3 Fe at 2.87 Å [FeO₆ octahedron, uneven bonds, angles 79 to 105°]. O1 has 4 Fe (2 at 1.96 and 2 at 2.12 Å). O2 has 5 Fe (1 at 2.04, 2 at 2.10 and 2 at 2.15 Å). O3 has 5 Fe (4 at 2.08 and 1 at 2.32 Å).", "Formation energy: −1.628 eV per atom, from ferromagnetic bcc Fe (space group Im-3m) and O₂ molecules.", "Magnetism: undecided, since the lowest states are too close to rank with confidence. One has a net moment of 8.8 μB per formula unit, and the results here are for another, which is ferrimagnetic, with a net moment of 4.42 μB per formula unit (μ₀M = 0.568 T). Spins are opposed in half of the Fe2–Fe3 pairs at 2.87 Å and in all of the Fe1–Fe3 pairs at 2.97 Å. The pairs that O bridges at over 140° are Fe–O–Fe at 4.06 Å (146°), half opposed; and Fe–O–Fe at 4.13 Å (167°), all opposed. The moments within atomic spheres, whose radii are about 0.4 of each atom's shortest bond and so grow with it, are Fe1 3.77 and −3.70; Fe2 3.72; Fe3 3.69 and −3.60; O1 0.11; O2 0.21 and 0.08; O3 0.07 and −0.02 μB.", "This is the lowest state found from 54 collinear starts. On the structure relaxed from parallel spins, rougher runs with fewer k-points give the states these energies in meV per Fe, by the share of pairs that are opposed: none of Fe2–Fe3 at 2.86 Å, none of Fe1–Fe1 at 2.91 Å, all of Fe1–Fe3 at 2.94 Å, none at 3.20 Å, none of Fe2–Fe3 at 4.08 Å, all of Fe1–Fe3 at 4.14 Å and none of Fe2–Fe2 at 6.36 Å, −55; none of Fe2–Fe3 at 2.86 Å, all of Fe1–Fe1 at 2.91 Å, none of Fe1–Fe3 at 2.94 Å, half at 3.20 Å, all of Fe2–Fe3 at 4.08 Å, all of Fe1–Fe3 at 4.14 Å and all of Fe2–Fe2 at 6.36 Å, −49; none of Fe2–Fe3 at 2.86 Å, none of Fe1–Fe1 at 2.91 Å, all of Fe1–Fe3 at 2.94 Å, all at 3.20 Å, none of Fe2–Fe3 at 4.08 Å, all of Fe1–Fe3 at 4.14 Å and none of Fe2–Fe2 at 6.36 Å, −39; this order (half of Fe2–Fe3 at 2.86 Å, none of Fe1–Fe1 at 2.91 Å, all of Fe1–Fe3 at 2.94 Å, all at 3.20 Å, half of Fe2–Fe3 at 4.08 Å, all of Fe1–Fe3 at 4.14 Å and none of Fe2–Fe2 at 6.36 Å), −39; parallel, 0. With each relaxed and with the full k-points, this state lies 64 meV per Fe below parallel spins. The order that is lowest in the list ends 3.6 meV per Fe above this one. The list leaves out further states, from −39 up.", "This order strains the crystal by up to 2.0% and shifts atoms by up to 0.07 Å, which is averaged out in the structure above. Before that averaging, half of Fe3 has 6 O (5 at 1.99 to 2.08 and 1 at 2.47 Å) and half has 6 O at 1.93 to 2.19 Å; half of Fe1 has 6 O at 2.07 Å and half has 6 O (2 at 2.02 and 4 at 2.09 Å).", "Band gap (LAK): none, so it is a metal. Its electrons could fill whole bands, but these overlap the next by at least 1.19 eV. The density of states at the Fermi level, averaged over about 0.1 eV, is 0.23 per eV per atom. Its spin polarisation is 23%, in favour of the minority spin."]}, "run_times": {"this_calculation": ["VASP, LAK single point, 14 runs (18 atoms, light settings): from 11 min (24 k-points, spin-polarised) to 60 min (96 k-points) on 4 vCPUs (AMD EPYC), summing to 6.7 h.", "VASP, LAK single point, 49 runs (spin-polarised): from 6.7 min (18 atoms, 96 k-points, light settings) to 1.8 h (36 atoms, 160 k-points) on 16 vCPUs, summing to 16 h.", "VASP, LAK single point (36 atoms, 160 k-points, spin-polarised): 57 min on 32 vCPUs (AMD EPYC).", "The learned potential PET-OMat, finite-difference Hessian to precondition DFT's relaxation, 7 runs: from 13 s (18 atoms) to 19 s (36 atoms) on 4 vCPUs (AMD EPYC), summing to 1.8 min.", "VASP, LAK relaxation, 2 runs (18 atoms, 120 k-points, spin-polarised): 53 min (6 steps) and 74 min (8 steps) on 16 vCPUs.", "VASP, LAK relaxation, 5 runs (spin-polarised): from 33 min (18 atoms, 120 k-points, 8 steps) to 1.8 h (36 atoms, 60 k-points, 10 steps) on 32 vCPUs, summing to 6.2 h.", "VASP, LAK single point with band energies (18 atoms, 320 k-points, bands at 177 k-points, spin-polarised): 42 min on 32 vCPUs (AMD EPYC).", "Together these used 571 vCPU-hours."]}}